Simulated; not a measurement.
{"formula": "Sc4Cr2In3C3", "space_group": "C2/c", "property": "orbital make-up of the electronic states", "method": {"name": "r²SCAN, with Löwdin's projections of the states", "program": "our DFT code", "known_error": "In our tests on 61 crystals, our DFT code and VASP agreed within 0.05 eV on a centre and 1 point on a share nine times in ten, but another choice of orbitals often changes a share by 10 to 60% of itself, and typically moves a centre by 0.1 eV, or by 0.3 for an early metal's d and 0.7 for a metal's p."}, "notes": ["Our DFT code projects the states on free atoms' orbitals, made orthogonal by Löwdin's method, and our own script averages over energy, so counts and shares are approximate.", "A shell's centre is the mean energy of the middle 80% of its filled states, over all its element's atoms, and its marks are the means around their 10% and 90% points. Its count includes its share of the bonds, so a formally empty shell has one too.", "Energies are from the Fermi level, and states are counted down to −17 eV. A shell may have gaps between its marks, so its centre is a mean and needn't be a level. Weight in a distant band can pull a mark far out, and the centre too.", "Densities of states are of both spins, and are converged to about 5%, except beside narrow peaks and in dips. Those at the Fermi level are averaged over about 0.1 eV, so beside a steep edge they take in its tail.", "The rest of the states lies in shells that aren't named, such as most elements' outer s, or in no orbital, as between the atoms. Most metals' empty p shells aren't projected on, so their neighbours' counts and shares take in part of that weight.", "The d shell of Sc is wide enough to take in part of the neighbours' states, so its weight in the filled states and at the Fermi level can be too high.", "These states are calculated without spin–orbit coupling, which would split In 5p.", "The remaining notes are on the crystal's structure and ground state.", "r²SCAN puts the magnetic metals Cr, Fe and Co too low in energy beside many of their compounds, so one that has been made can seem unstable, most of all where that element is among its competing phases.", "r²SCAN can give a metal moments that are too large, or that the real one lacks, and can choose the wrong order."], "structure": {"cell": {"a": 9.676, "b": 5.592, "c": 14.965, "beta": 102.61}, "sites": [["Sc", "8f", 0.1119, 0.0769, 0.0836], ["Sc", "8f", 0.2187, 0.086, 0.4164], ["Cr", "8f", 0.0634, 0.4132, 0.9317], ["In", "4e", 0, 0.8887, 0.25], ["In", "8f", 0.1531, 0.4293, 0.2483], ["C", "4c", 0.25, 0.25, 0], ["C", "8f", 0.0787, 0.264, 0.5]], "relaxed_in": "r²SCAN", "starting_structure": "a calculated one from the Open Quantum Materials Database"}, "values": {"filled_shells": {"Sc 3d": {"electrons_per_atom": 1.8, "centre_eV": null, "lower_mark_eV": null, "upper_mark_eV": -0.5}, "Cr 3d": {"electrons_per_atom": 4.9, "centre_eV": -2.01, "lower_mark_eV": -4.6, "upper_mark_eV": -0.5}, "In 5s": {"electrons_per_atom": 1.2, "centre_eV": -5.28, "lower_mark_eV": -8.2, "upper_mark_eV": -1.8}, "In 5p": {"electrons_per_atom": 2.2, "centre_eV": -2.61, "lower_mark_eV": null, "upper_mark_eV": -0.5}, "C 2p": {"electrons_per_atom": 3.4, "centre_eV": -2.79, "lower_mark_eV": -4.1, "upper_mark_eV": -1.1}}, "states_at_the_fermi_level_per_eV_per_atom": 0.32, "mean_states_per_eV_per_atom_in_ranges_from_the_fermi_level": {"−1.5 to 0 eV": 0.64, "−0.3 to 0 eV": 0.37, "0 to 0.3 eV": 0.26, "0 to 1.5 eV": 0.44}, "shares_at_the_fermi_level_percent": {"Cr 3d": 33, "Sc 3d": 24, "In 5p": 23, "C 2p": 11, "In 5s": 5, "the rest": 5}, "states_at_the_fermi_level_per_eV_per_atom_of_its_element": {"Sc 3d": 0.23, "Cr 3d": 0.63, "In 5s": 0.063, "In 5p": 0.29, "C 2p": 0.14}}, "ground_state": {"method": "r²SCAN", "program": "our DFT code", "energy_above_hull_meV_per_atom": 38, "magnetic_order": "antiferromagnetic"}, "notes_on_the_results": {"notes": ["Part of Sc 3d lies far down, among the s bands, which pull its lower mark down to −7.2 eV, and can pull its centre too, which comes out at −2.21 eV, so neither is given as a value.", "Part of In 5p lies far down, among the s bands, which pull its lower mark down to −6.8 eV, so that isn't given as a value.", "Within 1.5 eV of the Fermi level the density of states, per eV and atom and averaged over about 0.1 eV, is highest (1.01) at −0.70 eV. It stays above half of that from −1.28 to −0.28 eV. Within 1.5 eV of the Fermi level it is lowest (0.088) at +0.80 eV."]}, "run_times": {"this_property": ["Our DFT code, r²SCAN single point with density of states (24 atoms, 8×8×8 k-mesh, 14×14×14 k-mesh for the density of states, spin-polarised): 20 min on 16 vCPUs (AMD EPYC)."]}}